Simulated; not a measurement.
{"formula": "NaAc(CO3)2", "space_group": "Pmc2_1", "property": "refractive index and optical absorption", "method": {"name": "r²SCAN by independent particles, moved to HSE06's gap, without excitons, local fields, phonons or spin–orbit coupling", "program": "dft", "known_error": "In our tests on 54 crystals with direct gaps over 1.2 eV, it missed the refractive index measured below the gap by 3% on average, while Abbe numbers were about a quarter too high, and absorption near the edge was often only half the measured."}, "notes": ["Local fields, which are strong in a molecule or a molecular ion, would lower the index most along its bonds, and can halve the birefringence, though they hardly changed a carbonate's.", "The onsets share the error of HSE06's gap. In our tests on 19 crystals other than halides to which it gave over 6 eV, HSE06 missed the measured gap, mostly an edge of absorption, by 0.65 eV on average, and was usually too narrow.", "The remaining notes are on the crystal's structure and ground state.", "The gap in r²SCAN is typically 20 to 30% too narrow, by our tests."], "structure": {"cell": {"a": 5.26, "b": 6.571, "c": 7.381}, "sites": [["Na", "2a", 0, 0.0255, 0], ["Ac", "2b", 0.5, 0.3647, 0.2998], ["C", "2a", 0, 0.4662, 0.972], ["C", "2b", 0.5, 0.0891, 0.7174], ["O", "2a", 0, 0.3591, 0.3932], ["O", "2b", 0.5, 0.2667, 0.6422], ["O", "4c", 0.213, 0.3783, 0.0069], ["O", "4c", 0.2901, 0.0027, 0.2527]], "relaxed_in": "r²SCAN", "starting_structure": "a guess, made by putting other elements into another crystal's structure, and relaxing or resizing it with learned potentials"}, "values": {"refractive_index_at_long_wavelengths": 1.66, "electronic_permittivity": 2.76, "refractive_index_at_589_nm": 1.68, "refractive_index_at_589_nm_by_polarisation": {"along a": 1.73, "along b": 1.7, "along c": 1.6}, "birefringence_at_long_wavelengths": 0.125, "birefringence_at_589_nm": 0.132, "abbe_number": 65, "onset_of_direct_absorption_at_1_per_μm_eV": 7.41, "onset_above_band_gap_eV": 0.7, "onset_of_direct_absorption_at_10_per_μm_eV": 8.18, "direct_absorption_at_589_nm_per_μm": 0, "efficiency_of_an_ideal_solar_cell_0.5_μm_thick_by_direct_absorption_percent": 0.0}, "ground_state": {"method": "r²SCAN", "program": "dft", "energy_above_hull_meV_per_atom": 0, "magnetic_order": "none"}, "notes_on_the_results": {"notes": ["Every transition is moved up by 1.25 eV, which makes the least direct gap 6.77 eV, as in HSE06. The band gap in HSE06 is 6.71 eV, and without phonons nothing is absorbed between the two.", "The transition across r²SCAN's least direct gap, at Γ, is weak: its Kane energy 2|p|²/m is 0.06 eV, as a mean over polarisations (0.17 along a, 0.00 along b and 0.00 along c). That is summed over the 2 transitions within about 0.03 eV of the lowest. The first transition at that point whose mean Kane energy is 1 eV or more lies 1.25 eV higher.", "Direct absorption that is under 1 per μm, but can still matter in a thick piece, begins at the least direct gap of 6.77 eV.", "Some polarisation reaches 1 per μm at 7.22 eV, and at 7.60 eV all of them do, a spread of 0.38 eV. By axis, it is first reached at 7.22 eV along a, 7.43 eV along b and 7.60 eV along c.", "Up to 14 eV, the mean ε₂, smoothed by 0.1 eV, has peaks of 5.7 at 9.0 eV, 3.0 at 11.2 eV and 1.9 at 13.3 eV."]}, "run_times": {"this_property": ["HSE06 single point with band energies (20 atoms, 24 k-points, bands at 4 k-points): 44 s on 16 vCPUs (Intel Xeon).", "r²SCAN single point with independent-particle optics, 2 runs (20 atoms, 72 k-points): 57 s (1 k-point for the optics, 64 empty bands) and 13 min (85 empty bands, k·p interpolation between the k-points) on 4 vCPUs (Intel Xeon).", "Together these used 68 vCPU-minutes."]}}